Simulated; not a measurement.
{"formula": "BaCa2In6O12", "space_group": "P-6", "property": "Seebeck coefficient against doping and temperature", "of": {"carriers": "electrons"}, "method": {"name": "Boltzmann equation at a constant relaxation time, on HSE06's bands with spin–orbit coupling, as our own script fitted them to its levels and r²SCAN's", "program": "The DFT code and BoltzTraP2 26.3.1", "known_error": "In our only tests with gaps over 1 eV in r²SCAN, on three oxides and TiCoSb, whose gaps reach 2.2 eV, it fell short of all 14 measured coefficients, typically by a third. Our checks add no k-points between the lines that a note describes, so a value can occasionally be off by several times what they show, above all where many bands cross near an edge, as in a supercell."}, "notes": ["Each mass is that of one parabolic band with as many electrons and the same conductivity or Seebeck coefficient.", "The values without an axis are for grains of all orientations side by side.", "While one sign of carrier conducts, the coefficient depends on how the relaxation time changes with energy, and not on its length. The second set of values has scattering in proportion to the density of states, which in doped crystals missed measurements by more, nearly always falling short, and sometimes had the wrong sign.", "The highest power factor is sought among the dopings of 10¹⁷ to 10²¹ per cm³ that give the coefficient the carriers' own sign, and leave the Fermi level within 0.5 eV of the gap.", "Doping only moves the Fermi level in the static crystal's bands, which is crude at 10²¹ per cm³. Phonon drag and polarons are left out, and whether the crystal can be so doped or so heated isn't calculated.", "The remaining notes are on the crystal's structure and ground state.", "The gap in r²SCAN is typically 20 to 30% too narrow, by our tests."], "caution": "Some of these results are doubtful; see the notes after them.", "structure": {"cell": {"a": 9.907, "c": 3.249}, "sites": [["Ba", "1a", 0, 0, 0], ["Ca", "1c", "1/3", "2/3", 0], ["Ca", "1f", "2/3", "1/3", 0.5], ["In", "3j", 0.005, 0.3531, 0], ["In", "3k", 0.3525, 0.3482, 0.5], ["O", "3j", 0.1126, 0.8019, 0], ["O", "3j", 0.5316, 0.3975, 0], ["O", "3k", 0.1304, 0.5285, 0.5], ["O", "3k", 0.2859, 0.1017, 0.5]], "relaxed_in": "r²SCAN", "starting_structure": "a calculated one from the Materials Project"}, "values": {"net_doping_per_cm3": [1e+18, 1e+19, 1e+20, 1e+21], "seebeck_coefficient_microvolt_per_K": {"300 K": [-329, -148, -40, null], "600 K": [-419, -227, -78, null], "900 K": [-472, -278, -110, null]}, "seebeck_coefficient_with_scattering_by_density_of_states_microvolt_per_K": {"300 K": [-284, -111, -23, null], "600 K": [-371, -182, -47, null], "900 K": [-422, -229, -71, null]}, "seebeck_coefficient_by_axis_microvolt_per_K": {"a": {"300 K": [-329, -148, -40, null], "600 K": [-418, -227, -77, null], "900 K": [-472, -278, -110, null]}, "c": {"300 K": [-328, -148, -40, null], "600 K": [-419, -227, -78, null], "900 K": [-473, -278, -111, null]}}, "conductivity_over_relaxation_time_1e18_per_ohm_m_s": {"300 K": [0.1, 0.99, 9.0, null], "600 K": [0.097, 0.96, 8.9, null], "900 K": [0.094, 0.93, 8.7, null]}, "conductivity_over_relaxation_time_by_axis_1e18_per_ohm_m_s": {"a": {"300 K": [0.097, 0.95, 8.7, null], "600 K": [0.093, 0.92, 8.5, null], "900 K": [0.09, 0.9, 8.4, null]}, "c": {"300 K": [0.11, 1.1, 9.7, null], "600 K": [0.1, 1.0, 9.5, null], "900 K": [0.1, 1.0, 9.4, null]}}, "fermi_level_above_the_conduction_band_bottom_eV": {"300 K": [-0.03, 0.05, 0.27, null], "600 K": [-0.12, 0.01, 0.26, null], "900 K": [-0.23, -0.04, 0.24, null]}, "conductivity_mass_in_electron_masses": {"300 K": [0.28, 0.29, 0.31, null], "600 K": [0.29, 0.29, 0.32, null], "900 K": [0.3, 0.3, 0.32, null]}, "seebeck_mass_in_electron_masses": {"300 K": [0.28, 0.28, 0.29, null], "600 K": [0.28, 0.28, 0.29, null], "900 K": [0.28, 0.28, 0.29, null]}, "highest_power_factor_over_relaxation_time_1e10_W_per_m_K2_s": {"300 K": 2.2, "600 K": 6.0, "900 K": 11}, "doping_at_that_power_factor_per_cm3": {"300 K": 1e+19, "600 K": 4e+19, "900 K": 7e+19}, "seebeck_coefficient_at_that_power_factor_microvolt_per_K": {"300 K": -130, "600 K": -135, "900 K": -134}, "gap_of_these_bands_eV": 3.61}, "ground_state": {"method": "r²SCAN", "program": "dft", "energy_above_hull_meV_per_atom": 0, "magnetic_order": "none"}, "notes_on_the_results": {"notes": ["The bands are r²SCAN's, corrected by a fit to HSE06's own levels at 36 k-points. Near the edges the fit misses a point that is left out of it by about 4 meV, on average.", "The bands have a gap of 3.61 eV, against a gap of 2.75 eV in r²SCAN with spin–orbit coupling.", "Within 0.3 eV of their bottom, the conduction bands have minima at Γ (one valley).", "The sums count the calculated bands' states within 1.2 eV of the band edges, with BoltzTraP2's limit on the Fermi function's argument (fd._FD_XMAX) set to 60. For the second set, our script finds the mean squared velocity at each energy in bins of 0.005 meV, on up to eight randomly shifted k-meshes.", "BoltzTraP2 interpolated the bands from 277 k-points that symmetry leaves distinct, and misses further points near the edges by about 1 meV. The crystal's lattice planes lie up to 8.6 Å apart, so each k-point near a band edge was put on a line of 16 across the zone, at right angles to those planes. As a check, the sums were repeated with lines of half as many, with other random shifts. That changes the given tables of Seebeck coefficients and conductivities by 1% or less, with a coefficient's size taken as at least 86 μV/K and at most 500.", "A null Seebeck coefficient at one doping is where the Fermi level would lie over 0.5 eV beyond the gap, which wasn't calculated.", "The remaining notes are on the crystal's structure and ground state.", "The crystal's relaxation began in space group P3 with 21 atoms in the primitive cell, and ended within 0.03 Å of the higher symmetry of space group P-6."]}, "run_times": {"this_property": ["r²SCAN+SOC single point with band energies, 4 runs (21 atoms, 63 k-points): from 20 s (bands at 6 k-points) to 69 s (bands at 59 k-points) on 16 vCPUs (Intel Xeon), summing to 3.0 min.", "Gaussian-process model of a hybrid's correction to the bands, 3 runs: 1 s each on 4 vCPUs (Intel Xeon), summing to 3 s.", "HSE06+SOC single point with band energies, 4 runs (21 atoms, 20 k-points, light settings): from 3.8 min to 5.5 min (both of those: bands at 6 k-points) on 32 vCPUs (Intel Xeon), summing to 19 min.", "r²SCAN+SOC single point with band energies, 3 runs (21 atoms, 63 k-points): from 2.6 min (bands at 70 k-points) to 3.0 min (bands at 69 k-points) on 16 vCPUs (Intel Xeon), summing to 8.5 min.", "BoltzTraP2, band interpolation and Boltzmann transport, 2 runs (21 atoms): 39 s (38 bands, 277 irreducible k-points) and 41 s (36 bands, 156 irreducible k-points) on 4 vCPUs (Intel Xeon).", "BoltzTraP2, band interpolation and search for valleys (21 atoms, 38 bands, 74 irreducible k-points): 4 s on 4 vCPUs (Intel Xeon).", "Together these used 13 vCPU-hours."]}}